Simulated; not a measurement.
{"subject": "Segregation of Ti in place of Rh to the Σ3 (111)[1-10] symmetric tilt boundary of RhAl (CsCl type)", "series": ["Guests in place of Rh at the Σ3 (111)[1-10] symmetric tilt boundary of RhAl (CsCl type), in which the guest changes", "Ti in place of Rh at the grain boundaries of RhAl (CsCl type), in which the boundary changes"], "method": "Plane-wave PAW r²SCAN, at a cutoff of 450 eV, with no spin–orbit coupling, zero-point energy or entropy. The periodic cell has 112 sites and one guest for every 0.61 nm² of the boundary, 8.4 Å from its images. Its size is fixed, and its second boundary, whose atoms are held, is 12.4 Å away. The learned potential PET-MAD proposed forms at the boundary from 24 starts. r²SCAN relaxed 2 of those forms, mostly the likeliest to be lowest. The perfect crystal, in a cell of 128 sites, was searched likewise. Throughout, the perfect crystal included, the guest replaces one Rh atom. It may prefer another sort of site, which isn't compared here. A guest beside a vacancy wasn't tried, and a large one may lie lower there. Relaxations ran to 0.015 eV/Å, looser than the program's default, on 6 k-points with a Gaussian smearing of 0.25 eV. Each energy is a single point on 39 k-points, at a smearing of 0.15 eV, with a search for lower electronic states, extrapolated to no smearing. In those the program solves a few k-points and interpolates to the rest, which isn't its default, and the search's trials take a coarser mesh. The other cells' meshes are about as dense. The other methods are such single points on r²SCAN's lowest structures, scaled to their own volume of RhAl: PBEsol (360 eV, lengths × 0.9977) and RPBE (360 eV, lengths × 1.0142). Neighbours are an element's atoms up to 1.25 times as far as its nearest. A Bader charge is left out where the program warned that the basins are ill-defined. A segregation energy is a form's energy less that of the guest's lowest form in the perfect crystal, so a negative one means that the boundary binds it. Whether the guest would dissolve or precipitate isn't tested.", "known_errors": "In our tests on 6 cases in conducting compounds, twice the area moved the lowest segregation energy by 0.03 eV on average (3% of the mean size, and at most 0.05 eV), and the change in the work of separation by 0.02 eV on average (2% of the mean size, and at most 0.03 eV). Harder searches on other potentials found a form over 0.05 eV lower, in the bulk or at the boundary, in 1 of 20 random cases, and on the faces in 1 of 20. The wider cells were of NiAl, RuAl and TiN, the searches were in those, ZrN and TaN, and neither had a silicide or an antisite.", "lab_check": "Too few measurements could be compared to pass or fail our segregation energies in conducting compounds. Against the only one, a loosely measured free energy in NiAl, r²SCAN bound the guest too strongly, by 438% of the measured size.", "clean_boundary": {"method": "r²SCAN", "crystal": "CsCl type", "sigma": 3, "disorientation_deg": 60.0, "energy_J_m2": 1.667, "excess_volume_A": 0.4, "work_of_separation_J_m2": 3.26, "roomiest_hole_radius_A": 2.08, "roomiest_hole_radius_in_the_bulk_A": 1.67, "repeat_in_coincidence_cells": 1, "found_by": "A search of 989 trials on interatomic potentials, ranked by the learned PET-MAD, varied the grains' slide, the boundary's number of atoms and its repeat, at the crystal's composition. r²SCAN relaxed the lowest candidates, and this is the lowest of those that ended soundly, or the simplest that ties with it."}, "in_the_perfect_crystal": [{"form": "in place of Rh", "r²SCAN": {"site_without_the_guest": {"neighbours": "8 Al at a mean 2.58 Å and 6 Rh at a mean 2.98 Å", "Voronoi_volume_A3": 13.2}, "guest_to_neighbours_A": {"Al": [2.63, 2.63, 2.64, 2.64, 2.64, 2.64, 2.64, 2.64], "Rh": [2.98, 2.98, 2.98, 2.98, 2.98, 2.98]}, "guest_Voronoi_volume_A3": 13.9, "largest_move_of_the_host_A": 0.06, "guest_Bader_charge_e": 0.84, "guest_Hirshfeld_moment_muB": 1.33}, "PBEsol": {"guest_Hirshfeld_moment_muB": 1.0}, "RPBE": {"guest_Hirshfeld_moment_muB": 1.11}}], "at_the_boundary": [{"form": "in place of Rh, on the plane (the roomiest site)", "such_places_per_nm2": 6.51, "r²SCAN": {"site_without_the_guest": {"neighbours": "8 Al at a mean 2.72 Å and 6 Rh at a mean 3.11 Å", "Voronoi_volume_A3": 16.2}, "guest_to_neighbours_A": {"Al": [2.79, 2.79, 2.79, 2.79, 2.79, 2.79, 2.8, 2.8], "Rh": [3.1, 3.1, 3.1, 3.1, 3.1, 3.1]}, "guest_Voronoi_volume_A3": 17.1, "largest_move_of_the_host_A": 0.08, "guest_Hirshfeld_moment_muB": 1.24, "segregation_energy_eV": -1.19}, "PBEsol": {"guest_Hirshfeld_moment_muB": 0.25}, "RPBE": {"guest_Hirshfeld_moment_muB": 0.75}}, {"form": "in place of Rh, 1.1 Å from the plane (the tightest site)", "such_places_per_nm2": 13.02, "r²SCAN": {"site_without_the_guest": {"neighbours": "7 Al at a mean 2.54 Å and 6 Rh at a mean 3.05 Å", "Voronoi_volume_A3": 14.4}, "guest_off_that_site_A": 0.88, "guest_to_neighbours_A": {"Rh": [2.59, 2.59, 2.6, 2.93], "Al": [2.66, 2.66, 2.66, 2.93, 2.93, 2.93, 3.31, 3.31, 3.31]}, "guest_Voronoi_volume_A3": 15.5, "largest_move_of_the_host_A": 0.22, "guest_Hirshfeld_moment_muB": 0.0, "segregation_energy_eV": -0.86}}], "lowest_form": {"segregation_energy_eV": {"r²SCAN": -1.19, "PBEsol": -1.17, "RPBE": -1.1}, "agreement": "The methods agree on the sign. In r²SCAN, PBEsol and RPBE the boundary binds the guest. They span 0.09 eV, or 8% of the largest."}, "cohesion": {"method": "The cell is parted at a weak cut, though not the weakest, by 13 Å of vacuum, with a dipole correction, and relaxed. The change in the work of separation is the guest's energy on the faces less that in its lowest form at the boundary (Rice and Wang's measure), so a positive one strengthens it and a negative one embrittles it. This is ideal brittle parting, with no plasticity, and it matters only as far as the guest gathers there. r²SCAN relaxed 5 of the potential's forms on the faces.", "lab_check": "Too few measurements could be compared to pass or fail our changes to cohesion in conducting compounds. r²SCAN had the right sign for 0 of 2 guests that mechanical tests find to strengthen NiAl's boundaries, or for 2 of 2 with the guest left where the cut finds it. No other compound was checked.", "doubts": ["Some of these results are doubtful; see the notes after them."], "with_the_guest_in_its_lowest_form_on_or_just_under_either_face": {"form": "0.8 Å beyond the outermost plane of a face that ends in Rh, with one Rh site left empty 2.9 Å away", "r²SCAN": {"site_without_the_guest": {"neighbours": "4 Al at a mean 2.48 Å and 3 Rh at a mean 2.91 Å"}, "guest_off_that_site_A": 2.87, "guest_to_neighbours_A": {"Rh": [2.34, 2.34, 2.45], "Al": [2.72, 3.04, 3.04]}, "largest_move_of_the_host_A": 0.16, "guest_Bader_charge_e": 1.18, "guest_Hirshfeld_moment_muB": 0.0, "change_in_work_function_eV": -0.91, "segregation_energy_eV": -2.48}, "PBEsol": {"guest_Hirshfeld_moment_muB": 0.0}, "RPBE": {"guest_Hirshfeld_moment_muB": 0.0}, "change_in_work_of_separation_eV_per_guest": {"r²SCAN": -1.29, "PBEsol": -1.56, "RPBE": -1.1}, "at_this_coverage": {"r²SCAN": {"J_m2": -0.34, "percent_of_the_clean_work": -10.3}}, "agreement": "The methods agree on the sign. In r²SCAN, PBEsol and RPBE it lowers the work of this parting, which may not be the easiest. They span 0.46 eV, or 29% of the largest."}, "with_the_guest_left_where_that_cut_finds_it": {"form": "in place of Rh, 0.2 Å beyond the outermost plane of a face", "r²SCAN": {"site_without_the_guest": {"neighbours": "4 Al at a mean 2.46 Å and 3 Rh at a mean 2.91 Å"}, "guest_to_neighbours_A": {"Al": [2.65, 2.75, 2.75, 2.75], "Rh": [2.85, 2.85, 2.86]}, "largest_move_of_the_host_A": 0.22, "guest_Bader_charge_e": 1.04, "guest_Hirshfeld_moment_muB": 1.41, "change_in_work_function_eV": -0.95, "segregation_energy_eV": -1.7}, "PBEsol": {"guest_Hirshfeld_moment_muB": 1.08}, "RPBE": {"guest_Hirshfeld_moment_muB": 1.27}, "change_in_work_of_separation_eV_per_guest": {"r²SCAN": -0.51, "PBEsol": -0.33, "RPBE": -0.14}, "at_this_coverage": {"r²SCAN": {"J_m2": -0.13, "percent_of_the_clean_work": -4.1}}, "agreement": "The methods agree on the sign. In r²SCAN, PBEsol and RPBE it lowers the work of this parting, which isn't the easiest. They span 0.37 eV, or 73% of the largest."}, "notes_on_the_results": {"doubts": ["Relaxed again without the guest, the host of the form that the cut leaves ends in another form, 0.24 eV below the clean parted cell in r²SCAN. The guest's energies there count from that host. If it takes that form only once the guest has gone, they're too high by as much.", "So its faces are metastable, and the value of a guest that disturbs them is unsure by up to about 0.3 eV."]}}, "structure": {"about": "The lowest form at the boundary, relaxed in r²SCAN, in Å, from the guest outwards. The boundary is normal to z.", "cell": [[8.425, 0.0, 0.0], [4.212, 7.296, 0.0], [0.0, 0.0, 24.867]], "atoms": "Ti 0.00 0.00 0.00; Al 0.00 0.00 2.79; Al 0.00 0.00 -2.79; Al 2.17 1.25 -1.24; Al -2.17 1.25 1.24; Al -2.17 1.25 -1.24; Al 2.17 1.25 1.24; Al 0.00 -2.51 1.24; Al 0.00 -2.51 -1.24; Rh 0.00 2.40 -1.95; Rh 0.00 2.40 1.95; Rh 2.09 -1.21 1.95; Rh -2.09 -1.21 -1.95; Rh -2.09 -1.21 1.95; Rh 2.09 -1.21 -1.95; Rh -2.10 -3.65 0.00; Rh 2.10 -3.65 0.00; Rh 4.21 0.00 0.00; Rh -2.11 1.21 -3.70; Rh 2.11 1.21 3.70; Rh 2.11 1.21 -3.70; Rh -2.11 1.21 3.70; Rh 0.00 -2.44 3.70; Rh 0.00 -2.44 -3.70; Al -4.21 -2.44 1.23; Al -4.21 -0.03 -2.73; Al -4.21 -0.03 2.73; Al -4.21 -2.44 -1.23; Al -2.13 -3.64 2.73; Al -2.13 -3.64 -2.73; Al 0.00 2.43 -4.49; Al 0.00 2.43 4.49; Al 2.11 -1.22 4.49; Al -2.11 -1.22 -4.49; Al -2.11 -1.22 4.49; Al 2.11 -1.22 -4.49; Rh 4.21 2.43 -2.00; Rh 4.21 2.43 2.00; Rh 0.00 0.00 5.38; Rh 0.00 0.00 -5.38; Rh -4.21 -2.44 3.70; Rh -4.21 -2.44 -3.70; Al 4.21 2.43 -4.51; Al 4.21 2.43 4.51; Al -2.11 1.21 -6.23; Al 2.11 1.21 6.23; Al -2.11 1.21 6.23; Al 2.11 1.21 -6.23; Al 0.00 -2.43 6.23; Al 0.00 -2.43 -6.23; Rh -2.11 3.64 -5.37; Rh 2.11 3.65 5.37; Rh 2.11 3.64 -5.38; Rh -2.11 3.65 5.38; Rh -4.21 0.00 -5.37; Rh -4.21 0.00 5.37; Rh 0.00 2.43 -7.09; Rh 0.00 2.43 7.09; Rh -2.11 -1.22 -7.09; Rh -2.11 -1.22 7.09; Rh 2.11 -1.22 7.09; Rh 2.11 -1.22 -7.09; Al -6.30 -3.64 -2.73; Al -6.30 -3.64 2.73; Al -4.21 -2.43 6.23; Al -4.21 -2.43 -6.23; Al 0.00 0.00 7.97; Al 0.00 0.00 -7.97; Rh 4.21 2.43 -7.09; Rh 4.21 2.43 7.09; Al -2.11 -3.65 7.96; Al -4.21 0.00 7.96; Al -4.21 0.00 -7.96; Al -2.11 -3.65 -7.96; Rh -2.11 1.22 -8.76; Rh 0.00 -2.43 8.76; Rh 0.00 -2.43 -8.76; Rh -2.11 1.22 8.76; Rh 2.11 1.22 -8.76; Rh 2.11 1.22 8.76; Rh -4.21 -2.43 8.76; Rh -4.21 -2.43 -8.76; Al -2.11 -1.22 9.73; Al -2.11 -1.22 -9.73; Al 2.11 -1.22 -9.73; Al 2.11 -1.22 9.73; Al 0.00 2.43 -9.73; Al 0.00 2.43 9.73; Rh 0.00 0.00 10.50; Rh 0.00 0.00 -10.50; Al -6.32 -3.65 7.96; Al -6.32 -3.65 -7.96; Al 4.21 2.43 -9.73; Al 4.21 2.43 9.73; Rh 2.11 -3.65 10.50; Rh 2.11 -3.65 -10.50; Rh -2.11 -3.65 -10.50; Rh -2.11 -3.65 10.50; Rh 4.21 0.00 -10.50; Rh 4.21 0.00 10.50; Al 0.00 -2.43 11.21; Al 0.00 -2.43 -11.21; Al 2.11 1.22 11.21; Al 2.11 1.22 -11.21; Al -2.11 1.22 11.21; Al -2.11 1.22 -11.21; Al -4.21 -2.43 11.21; Al -4.21 -2.43 -11.21; Rh 2.11 -1.21 -12.43; Rh -2.11 -1.21 -12.43; Rh 0.00 2.43 -12.43; Rh 4.21 2.43 -12.43"}, "run_times": ["relaxations with the learned potential PET-MAD, which propose the guest's sites, 3 runs (112 to 128 atoms): 33 to 65 s each on 16 vCPUs (AMD EPYC, Intel Xeon).", "r²SCAN relaxation, 15 runs (112 to 128 atoms): 104 to 819 s each on 8 vCPUs (AMD EPYC, Intel Xeon).", "r²SCAN single point, with a search for lower electronic states, in the DFT code, 4 runs (112 to 128 atoms): 32 to 45 s each on one H100.", "r²SCAN single point, with a search for lower electronic states, in the DFT code, 4 runs (112 to 128 atoms): 507 to 1,177 s each on 16 vCPUs (Intel Xeon).", "PBEsol stresses of the perfect crystal, for its lattice, in the DFT code (2 atoms): 10 s on 16 vCPUs (AMD EPYC).", "PBEsol single point, with a search for lower electronic states, in the DFT code (128 atoms): 231 s on 16 vCPUs (Intel Xeon).", "PBEsol single point, with a search for lower electronic states, in the DFT code, 4 runs (112 to 128 atoms): 21 to 42 s each on one H100.", "RPBE stresses of the perfect crystal, for its lattice, in the DFT code (2 atoms): 8 s on 16 vCPUs (AMD EPYC).", "RPBE single point, with a search for lower electronic states, in the DFT code (128 atoms): 187 s on 16 vCPUs (Intel Xeon).", "RPBE single point, with a search for lower electronic states, in the DFT code (128 atoms): 17 s on one H200.", "r²SCAN single point, with a search for lower electronic states, in the DFT code, 2 runs (112 atoms): 775 to 1,269 s each on 8 vCPUs (Intel Xeon).", "r²SCAN single point, with a search for lower electronic states, in the DFT code, in which at least one calculation stopped for want of memory (112 atoms): 668 s on 8 vCPUs (AMD EPYC).", "PBEsol single point, with a search for lower electronic states, in the DFT code, 3 runs (112 atoms): 294 to 548 s each on 8 vCPUs (AMD EPYC, Intel Xeon).", "RPBE single point, with a search for lower electronic states, in the DFT code, 3 runs (112 atoms): 22 to 39 s each on one H100.", "RPBE single point, with a search for lower electronic states, in the DFT code, 3 runs (112 atoms): 379 to 572 s each on 8 vCPUs (AMD EPYC, Intel Xeon).", "r²SCAN single point, with a search for lower electronic states, in the DFT code (112 atoms): 47 s on one H200.", "r²SCAN relaxation, 2 runs (112 atoms): 10 to 13 s each on one H100."]}